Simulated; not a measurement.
{"formula": "Mg4GaSn4", "space_group": "I4/mmm", "property": "optical response and colour of a metal", "method": {"name": "r²SCAN", "program": "dft", "known_error": "In our tests on 21 metals, its reflectance near 633 nm missed the measured one by 4 percentage points in the median, but by 19 to 28 in copper, TiN and AuAl₂, and in an earlier test by 38 in VN."}, "notes": ["The spectrum is that of independent particles, without local fields or spin–orbit coupling. The free electrons' damping isn't calculated, but taken as 0.1 eV. The transitions between bands are smeared by 0.1 eV, and their lifetimes, which would smooth peaks and dips, are left out.", "A reflectance is a flat surface's at normal incidence, and the colour is that of its mirror reflection in daylight. They and ε are means over polarisations. The film is free-standing and has that mean ε, and the sunlight is AM1.5G. The sphere is far smaller than the wavelength, and a value for a range is a mean over photon energy.", "The lowest plasmon is taken as the first energy at which ε₁ rises through zero with an ε₂ under 2, or under 5 if that zero is sharp. The strongest peak of energy loss can lie far higher. Over 8 eV ε₁ often grazes zero, so the plasmon can be many eV wide, and another zero could have counted. Its energy hasn't been tested against measurement.", "The remaining notes are on the crystal's structure and ground state.", "r²SCAN puts grey tin, the reference for Sn, about 0.1 eV per atom too far below white tin, the metal (against the real difference in Mehl et al., arXiv:2010.07168). So a metal's formation energy can be about 0.1 eV too high for each Sn atom, as our fit to measured intermetallics also finds, with a wide scatter. That changes its energy above the hull only where elemental Sn is a competing phase."], "values": {"unscreened_plasma_energy_of_free_electrons_eV": 6.57, "least_unscreened_plasma_energy_over_polarisations_eV": 6.13, "polarisation_of_plasmon_and_onset": "none, as they are those of the mean ε", "lowest_plasmon_eV": 13.1, "interband_onset_eV": null, "reflectance_percent": {"450 nm": 83, "550 nm": 82, "633 nm": 82, "650 nm": 82}, "permittivity_at_633_nm": {"ε1": -33, "ε2": 28}, "interband_ε2": {"0.5 eV": 158, "0.75 eV": 103, "1 eV": 74, "1.25 eV": 63, "1.5 eV": 39, "2 eV": 26, "3 eV": 8.6, "5 eV": 1.8}, "plasmonic_quality_−ε1/ε2_at_633_nm": 1.2, "colour_CIELAB": {"L*": 93, "a*": 1, "b*": -1, "C*": 1}, "sunlight_absorbed_by_an_opaque_piece_percent": 17, "daylight_through_a_10_nm_film_percent": 12, "width_of_hyperbolic_range_eV": 0.0, "absorption_of_a_small_sphere_in_water_um2_per_um3": {"400 to 700 nm": 5.7, "700 to 1350 nm": 1.8}, "mean_interband_ε2_from_800_to_2500_nm": 81}, "structure": {"cell": {"a": 9.721, "c": 4.398}, "sites": [["Mg", "8h", 0.3372, 0.3372, 0], ["Ga", "2a", 0, 0, 0], ["Sn", "8i", 0.3137, 0, 0]], "relaxed_in": "r²SCAN", "starting_structure": "a calculated one from the Alexandria database"}, "ground_state": {"method": "r²SCAN", "program": "dft", "energy_above_hull_meV_per_atom": 172, "magnetic_order": "none"}, "notes_on_the_results": {"notes": ["The free electrons' plasma energy is 6.57 eV (6.8 across c and 6.1 along c). With the transitions between bands, the lowest plasmon lies at 13.10 eV, where the mean ε₁ rises through zero and ε₂, with the free electrons' part, is 0.12.", "The mean ε₂ of the transitions between bands is already over 1 at 0.3 eV, the lowest energy that is looked at, so no onset is given. A clear window, in which it stays under 1 just above the plasmon, is looked for only where the plasmon lies under 5 eV.", "At 633 nm, by axis, ε is −37 + 23i across c and −23 + 38i along c. Depending on the polarisation, it reflects 85% across c and 75% along c, a contrast of 10 points.", "The absorption of a small sphere of it in water has no strong, clear peak between 0.5 and 5 eV, but rises to 75 μm² per μm³ by 5 eV. The sphere's plasmon needs ε₁ near −3.5 and a small ε₂.", "The remaining notes are on the crystal's structure and ground state.", "The crystal's relaxation began in space group I4/m with 9 atoms in the primitive cell, and ended within 0.03 Å of the higher symmetry of space group I4/mmm."]}, "run_times": {"this_property": ["r²SCAN single point with independent-particle optics (9 atoms, 320 k-points, 80-point k-mesh for the optics, 117 bands, k·p interpolation between the k-points): 55 s on 4 vCPUs (AMD EPYC)."]}}